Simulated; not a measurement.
{"formula": "Zn4Ga5Al2", "space_group": "C2/m", "property": "plasma frequency and Fermi velocity", "method": {"name": "r²SCAN", "program": "The DFT code and BoltzTraP2 26.3.1", "known_error": "In our tests on 28 metals, its plasma frequencies missed the measured ones by 13% in the median and were mostly too high, most of all in the magnets Fe and FeSn, at 1.7 and 2.6 times the measured."}, "notes": ["BoltzTraP2 interpolated the bands from 7722 irreducible k-points. The sums over the Fermi surface are at 300 K, without spin–orbit coupling. The plasma frequency is Drude's, unscreened. All electrons are taken to have one mean free path λ, which isn't calculated. Correlations that make electrons heavier are left out."], "structure": {"cell": {"a": 22.053, "b": 2.936, "c": 6.091, "beta": 107.98}, "sites": [["Zn", "4i", 0.38, 0, 0.8598], ["Zn", "4i", 0.4626, 0, 0.2908], ["Ga", "2a", 0, 0, 0], ["Ga", "4i", 0.2567, 0, 0.699], ["Ga", "4i", 0.3317, 0, 0.1866], ["Al", "4i", 0.0878, 0, 0.4419]], "relaxed_in": "r²SCAN", "starting_structure": "a calculated one from the Alexandria database"}, "values": {"plasma_frequency_eV": 7.38, "rms_fermi_velocity_1e5_m_per_s": 10.2, "resistivity_times_mean_free_path_1e-16_ohm_m2": 10.1, "lowest_plasma_frequency_eV": 6.24, "highest_plasma_frequency_eV": 8.01, "resistivity_times_mean_free_path_along_best_axis_1e-16_ohm_m2": 8.99, "resistivity_times_mean_free_path_along_worst_axis_1e-16_ohm_m2": 12.5}, "ground_state": {"method": "r²SCAN", "program": "dft", "energy_above_hull_meV_per_atom": 100, "magnetic_order": "none"}, "notes_on_the_results": {"notes": ["The plasma frequency is 8.01 eV along b, 7.77 at 7° from the normal to the bc plane and 6.24 at 7° from c, with a root mean square of 7.38. On their own k-mesh, these sums have 0.34 states per eV and atom at the Fermi level.", "The resistivity times λ is 8.99 × 10⁻¹⁶ Ω m² along b, 9.39 normal to the bc plane and 12.5 along c, with a harmonic mean of 10.1."]}, "run_times": {"this_property": ["r²SCAN single point with band energies, 13 runs (11 atoms, 315 k-points): from 12 s (bands at 138 k-points) to 46 s (bands at 1,930 k-points) on 16 vCPUs (AMD EPYC), summing to 5.4 min.", "BoltzTraP2, band interpolation and Boltzmann transport, 4 runs (11 atoms): from 19 s (8 bands, 138 irreducible k-points) to 48 s (9 bands, 2,321 irreducible k-points) on 4 vCPUs (AMD EPYC), summing to 1.8 min.", "BoltzTraP2, band interpolation and Boltzmann transport (11 atoms, 9 bands, 7,722 irreducible k-points): 2.7 min on 32 vCPUs (Intel Xeon).", "Together these used 3.0 vCPU-hours."]}}